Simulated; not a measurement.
{"formula": "WNi2Ir", "space_group": "Pmmn", "property": "Mössbauer parameters", "of": {"nucleus": "193Ir"}, "method": {"name": "r²SCAN", "program": "dft", "known_error": "These runs use's own PAW data, which differ from the ground state's."}, "notes": ["Spin–orbit coupling is left out, which can move the gradients at and beside W and Ir. In our tests it moved some heavy elements' by next to nothing, and Bi's in Bi₂Se₃ by over half."], "structure": {"origin_choice": 2, "cell": {"a": 4.269, "b": 5.22, "c": 4.545}, "sites": [["W", "2a", 0.25, 0.25, 0.1621], ["Ni", "4e", 0.25, 0.501, 0.6522], ["Ir", "2b", 0.25, 0.75, 0.1662]], "relaxed_in": "r²SCAN", "starting_structure": "a calculated one, made by putting other elements into a structure from the Materials Project or the Crystallography Open Database and relaxing it with the learned potential PET-OMat"}, "values": {"sites": {"Ir": {"isomer_shift_mm_per_s": 1.32, "quadrupole_splitting_mm_per_s": 1.71, "Vzz_1e21_V_per_m2": 10.6, "asymmetry": 0.54, "Vzz_axis": "along b (towards a neighbouring W)"}}}, "ground_state": {"method": "r²SCAN", "program": "dft", "energy_above_hull_meV_per_atom": 66, "magnetic_order": "none"}, "notes_on_the_results": {"notes": ["The parameters are for atoms at rest. Velocities are for the γ ray of 73 keV. The splitting has the sign of eQVzz, for the ground level's tabulated quadrupole moment Q of +751 mb (Stone, IAEA, INDC(NDS)-0833, 2021).", "By Löwdin's projections in the DFT code, Ir's d orbitals hold 7.97 electrons, and dxy + dx²−y² − (dxz + dyz)/2 − dz² is +0.06, with z along the axis of Vzz. These counts move charge from anions to cations, so they compare only between sites with like neighbours, and to about 0.03 electron. A positive imbalance makes Vzz more positive, but uneven p orbitals, which aren't counted, often outweigh it.", "The isomer shift is against Ir metal, from the density at the nucleus by a straight line that is fitted to the measured shifts of 7 sites. So few sites make the known error itself unsure, and five of them are complex ions, which we calculated in salts of our own choice.", "The remaining notes are on the crystal's structure and ground state.", "The crystal lies 66 meV per atom above another structure of this formula, one from our own calculations in space group Pmn2_1."]}, "run_times": {"this_property": ["r²SCAN single point with electric field gradients (8 atoms, 3,900 k-points): 87 s on 4 vCPUs (Intel Xeon).", "r²SCAN single point with electric field gradients on a coarser k-mesh as a check (8 atoms, 1,782 k-points): 32 s on 4 vCPUs (Intel Xeon).", "r²SCAN single point (8 atoms, 864 k-points): 46 s on 4 vCPUs (Intel Xeon).", "Together these used 11 vCPU-minutes."]}}